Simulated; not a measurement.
{"formula": "FePO4", "space_group": "Pnma", "property": "magnetic ordering temperature, exchange couplings and magnons", "method": {"name": "r²SCAN+U (U = 2.5 eV on Fe) fit to collinear orders' energies, with a classical Monte Carlo", "program": "The DFT code and UppASD 6.0.2", "known_error": "On oxides and fluorides with a U it was mostly too low, and came within a quarter of the measured ordering temperature for 7 of 9 in our first test but only 1 of 11 in a second, where it gave 0.1 to 2 times the measured one, and it was far too high for a ferromagnetic iodide."}, "notes": ["The couplings are from the energies of collinear orders, with the relaxed crystal held. 15 runs were made, in cells of up to 48 atoms. The k-meshes have 18 to 36 points.", "The magnons are from linear spin-wave theory without anisotropy.", "The Curie–Weiss temperature is much rougher than an ordering temperature, and can have the wrong sign where couplings compete.", "A coupling's neighbours are the number of such pairs that an atom of its first site has, on average.", "With the same couplings, quantum spins S would have mean-field and Curie–Weiss temperatures (S + 1)/S times as large as these classical ones.", "With a U the couplings and magnons may still be too strong. Classical spins order too low, which can hide that in the temperature.", "The remaining notes are on the crystal's structure and ground state.", "A crystal with this formula and space group has been made, but this one began from another, predicted structure, and needn't have the same arrangement of atoms.", "In our tests on oxides, the gap in r²SCAN with a U missed measured ones by 0.5 eV on average, and was about as often too wide as too narrow.", "r²SCAN+U can choose the wrong magnetic order, or give one to a crystal that really has none."], "caution": "The crystal's structure or ground state is in some doubt; see the notes after the results.", "structure": {"cell": {"a": 8.643, "b": 6.509, "c": 4.721}, "sites": [["Fe", "4a", 0, 0, 0], ["P", "4c", 0.1767, 0.25, 0.4728], ["O", "4c", 0.1196, 0.25, 0.7844], ["O", "4c", 0.3575, 0.25, 0.4418], ["O", "8d", 0.1213, 0.0551, 0.3275]], "relaxed_in": "r²SCAN+U (U = 2.5 eV on Fe)", "starting_structure": "a calculated one from the Alexandria database"}, "values": {"neel_temperature_K": 102, "mean_field_temperature_K": 125, "curie_weiss_temperature_K": -121, "model_keeps_the_order": true, "magnon_bandwidth_meV": 13, "fastest_magnon_speed_km_per_s": 6.3, "mean_spins_with_what_they_induce_μB": {"Fe": 5.0}, "chief_couplings": [{"pair": "Fe–Fe", "distance_Å": 3.25, "neighbours": 2, "spins": "opposed", "J_meV": -4.65}, {"pair": "Fe–Fe", "distance_Å": 4.72, "neighbours": 2, "spins": "parallel", "J_meV": 0.23}, {"pair": "Fe–Fe", "distance_Å": 5.73, "neighbours": 4, "spins": "opposed", "J_meV": -2.17}, {"pair": "Fe–Fe", "distance_Å": 5.9, "neighbours": 4, "spins": "opposed", "J_meV": -3.12}, {"pair": "Fe–Fe", "distance_Å": 5.9, "neighbours": 4, "spins": "opposed", "J_meV": -0.34}]}, "measured": ["Measured on FePO4 (trigonal, P3121): Curie-Weiss temperature -60 K.", "Measured: Néel temperature 114 K (η (heterosite), magnetic susceptibility).", "Measured: Néel temperature 125 K (by neutron diffraction, on a powder)."], "ground_state": {"method": "r²SCAN+U", "program": "dft", "energy_above_hull_meV_per_atom": 9, "magnetic_order": "antiferromagnetic"}, "notes_on_the_results": {"notes": ["They are fitted to E = −Σ J e·e over pairs of unit vectors, so a positive J favours parallel spins. There are 7 couplings, out to 6.5 Å, which take in those of longer bonds. Of the couplings, 2 are too small to tell from none, and taken as none. The fit misses the energies by 0.12 meV per spin, where those energies span 32 meV per spin.", "All of one atom's couplings add up to: Fe +32.3 meV. In such a sum each counts as positive where it favours this order. In the model, parallel spins lie 32 meV per spin above this order, with the structure held.", "In the model this order is stable against every small turn, so no spiral, canting or other order lies lower.", "The remaining notes are on the crystal's structure and ground state.", "The crystal lies 9 meV per atom above another structure of this formula, one from the Materials Project in space group P-1."]}, "run_times": {"this_property": ["r²SCAN+U single point, 4 runs (24 atoms, 36 k-points, spin-polarised): 17 to 43 s each on 4 vCPUs (Intel Xeon), summing to 1.7 min.", "r²SCAN+U single point, 11 runs (48 atoms, spin-polarised): from 8 s to 29 s (both of those: 24 k-points) on 16 vCPUs, summing to 3.4 min.", "UppASD, classical Heisenberg Monte Carlo temperature scan with the model's ground state and spin waves (4 spins and 32 couplings per cell, supercells of some thousands of spins): 20 s on 16 vCPUs (AMD EPYC).", "Together these used 66 vCPU-minutes."]}}